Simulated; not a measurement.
{"formula": "Cr3SnN", "space_group": "P-4m2", "property": "thermal expansion", "method": {"name": "the quasi-harmonic approximation to first order (Grüneisen's relation), by finite displacements in r²SCAN", "program": "The DFT code for the forces and stresses, with our own scripts for the phonons and their sums", "known_error": "In our test of r²SCAN on 24 metals, mostly elements, the mean coefficient near 300 K was typically 10% from the measured one, and nine in ten were within 27%, while along an axis r²SCAN and PBEsol differed by up to 7 × 10⁻⁶/K in seven metals, and by 17 in a layered one."}, "notes": ["The phonons are frozen waves at 6 special wavevectors, in supercells of up to 30 atoms, with the crystal pulled and pushed by up to 0.8%.", "The modes and the stiffness are kept as at 0 K, so above 300 K a real crystal's coefficient usually rises further than these do.", "The full quasi-harmonic approximation, which lets the crystal soften as it swells and here, as a simplification, takes each frequency as a straight line in the strain, is no surer than the first order.", "The listed modes are at the volume of 0 K, and their Grüneisen parameters are for pressure from all sides. A single mode's is less sure than a group's, above all at a low frequency.", "In a metal the axes are much less sure than their mean.", "Left out are defects, melting and other changes of phase, and any anharmonicity beyond the modes' shift with strain.", "The spins are held in their order of 0 K at every temperature, so the change of volume as that order is lost, as in Invar, is left out too, as is their heat capacity.", "Heat's excitation of an ion's low-lying d or f levels isn't calculated, so where such levels are unequally filled the axes can be far off.", "In our test of r²SCAN on magnetic metals, the mean coefficient was 1% too high for Fe, 18% too high for Co, 19% too low for Ni (against values from memory), and 2.4 times the measured one for Cr, which is near its Néel point.", "A mean coefficient is over the directions, and at one temperature unless a range is named. The bulk moduli are Reuss's bound. Those at 0 and 300 K are the static lattice's at those temperatures' volumes, so they have only the softening that comes from swelling. The modes are grouped by frequency, and their Grüneisen parameters are weighted by heat capacity. Those, the thermal pressures and any compliances are at the volume of 0 K with zero-point motion, and the mean coefficient is the thermal pressure over three times the modulus there.", "Wavevectors q are in the reciprocal axes of the conventional cell.", "The values leave out spin–orbit coupling.", "The remaining notes are on the crystal's structure and ground state.", "A non-collinear magnetic order, of which none was calculated, may be lower.", "r²SCAN can give a metal moments that are too large, or that the real one lacks, and can choose the wrong order.", "r²SCAN's large moments on Cr made several metals' volumes over 5% too large in our tests.", "r²SCAN puts the magnetic metals Cr, Fe and Co too low in energy beside many of their compounds, so this crystal's energy above the hull may be too high."], "caution": "Some of these results are doubtful; see the notes after them.", "values": {"mean_linear_expansion_at_300_K_1e-6_per_K": 11.2, "expansion_by_axis_at_300_K_1e-6_per_K": {"a": 9.5, "b": 9.5, "c": 14.8}, "thermal_pressure_by_axis_at_300_K_MPa_per_K": {"a": 3.4, "b": 3.4, "c": 4.5}, "compliances_at_0_K_per_TPa": {"S11 + S12": 5.02, "S13": -1.72, "S33": 5.92}, "mean_linear_expansion_by_temperature_1e-6_per_K": {"100 K": 6.3, "200 K": 9.8, "300 K": 11.2, "400 K": 11.9, "500 K": 12.2, "700 K": 12.5, "1000 K": 12.7, "1300 K": null}, "mean_linear_expansion_from_300_to_1000_K_1e-6_per_K": 12.3, "fully_quasi_harmonic_expansion_at_300_K_1e-6_per_K": 11.8, "electrons_part_of_expansion_1e-6_per_K": -0.1, "mean_gruneisen_parameter_at_300_K": 1.4, "mean_frequency_by_third_of_the_modes_cm-1": {"lowest": 105, "middle": 185, "highest": 407}, "gruneisen_parameter_by_third_of_the_modes": {"lowest": 1.2, "middle": 1.5, "highest": 1.6}, "part_of_mean_expansion_by_third_of_the_modes_1e-6_per_K": {"lowest": 3.5, "middle": 4.3, "highest": 3.6}, "thermal_pressure_at_300_K_MPa_per_K": 3.7, "zero_point_swelling_percent_of_volume": 0.7, "volume_at_300_K_Å3_per_atom": 14.05, "density_at_300_K_g_per_cm3": 6.82, "static_bulk_modulus_GPa": 112, "bulk_modulus_at_0_K_GPa": 110, "bulk_modulus_at_300_K_GPa": 108, "heat_capacity_at_constant_pressure_at_300_K_J_per_K_mol_atoms": 22.7, "specific_heat_at_300_K_J_per_g_K": 0.393, "electrons_part_of_heat_capacity_J_per_K_mol_atoms": 0.4, "calculated_wavevectors": [{"at": "q = (0, 0, 1/6)", "percent_of_zone": 7.4, "modes_as_cm-1_and_gruneisen_parameter": [[31, 1.1], [31, 1.1], [70, 1.6], [127, 1.2], [127, 1.2], [150, 1.6], [168, 1.4], [168, 1.4], [177, 1.64], [216, 1.15], [216, 1.15], [241, 1.15], [463, 1.95], [463, 1.95], [556, 1.37]]}, {"at": "q = (1/3, 0, 1/6)", "percent_of_zone": 29.6, "modes_as_cm-1_and_gruneisen_parameter": [[71, 1.4], [74, 1.0], [103, 1.4], [118, 1.3], [136, 1.3], [154, 1.6], [176, 1.74], [177, 1.42], [195, 1.52], [212, 1.01], [221, 1.5], [253, 1.47], [464, 1.97], [508, 1.79], [554, 1.38]]}, {"at": "q = (1/3, 1/3, 1/6)", "percent_of_zone": 29.6, "modes_as_cm-1_and_gruneisen_parameter": [[72, 1.1], [94, 1.2], [109, 1.3], [142, 1.2], [144, 1.4], [158, 1.4], [183, 1.53], [189, 1.51], [196, 1.67], [207, 1.37], [227, 1.97], [264, 1.51], [502, 1.83], [509, 1.83], [552, 1.4]]}, {"at": "Z", "percent_of_zone": 3.7, "modes_as_cm-1_and_gruneisen_parameter": [[75, 1.2], [75, 1.2], [122, 1.7], [135, 1.1], [135, 1.1], [162, 1.4], [175, 0.76], [175, 0.76], [178, 1.48], [186, 1.59], [186, 1.59], [285, 1.62], [453, 2.1], [453, 2.1], [584, 1.19]]}, {"at": "q = (1/3, 0, 1/2)", "percent_of_zone": 14.8, "modes_as_cm-1_and_gruneisen_parameter": [[87, 0.9], [97, 1.6], [100, 0.8], [116, 0.8], [139, 0.9], [168, 1.2], [174, 1.75], [180, 1.31], [194, 1.69], [208, 1.96], [225, 1.51], [302, 1.52], [455, 2.11], [492, 1.91], [581, 1.21]]}, {"at": "q = (1/3, 1/3, 1/2)", "percent_of_zone": 14.8, "modes_as_cm-1_and_gruneisen_parameter": [[93, 1.0], [94, 0.7], [100, 0.8], [137, 1.1], [139, 1.0], [154, 1.3], [197, 1.91], [203, 1.9], [212, 2.26], [228, 1.49], [232, 1.56], [313, 1.46], [488, 1.92], [496, 1.95], [580, 1.22]]}]}, "structure": {"cell": {"a": 4.145, "c": 4.035}, "sites": [["Cr", "1a", 0, 0, 0], ["Cr", "2g", 0, 0.5, 0.4602], ["Sn", "1b", 0.5, 0.5, 0], ["N", "1d", 0, 0, 0.5]], "relaxed_in": "r²SCAN", "starting_structure": "a calculated one from the Materials Project"}, "ground_state": {"method": "r²SCAN", "program": "dft", "energy_above_hull_meV_per_atom": 103, "magnetic_order": "antiferromagnetic", "kind_of_order_is_decided_in_this_method": false}, "notes_on_the_results": {"notes": ["As a check, a set that samples the zone more coarsely (3 special wavevectors, in supercells of up to 20 atoms) gives a mean coefficient of 11.1 × 10⁻⁶/K and a mean Grüneisen parameter of 1.37, both at 300 K. Along an axis the two sets' coefficients differ by up to 0.7 × 10⁻⁶/K. Both sets were chosen by the learned potential PET-OMat, which gives 21.3 × 10⁻⁶/K for the mean coefficient at 300 K, on a structure that the potential relaxed and DFT didn't.", "By 1300 K its length along an axis has changed by over 1.7%, beyond which this first-order theory isn't trusted. At face value, and if the crystal stays solid, its mean coefficient is 12.7 × 10⁻⁶/K at 1300 K, which isn't counted as a result.", "In the coarser set of wavevectors, the Grüneisen parameters of the groups of modes differ by up to 0.08, and their mean frequencies by up to 2%.", "No mode at these wavevectors has a negative Grüneisen parameter.", "In DFT the crystal has no imaginary mode at the wavevectors that were calculated for these numbers, near the volume that zero-point motion gives it. The electrons are smeared by 0.25 eV, which can hide an instability that comes from states near the Fermi level. The crystal is stable throughout the zone in the learned potential PET-OMat, on a structure that the potential relaxed and DFT didn't.", "A separate calculation of its harmonic spectrum, by frozen waves, found no imaginary mode at its own wavevectors.", "The remaining notes are on the crystal's structure and ground state.", "The crystal's relaxation began in space group Pm-3m with 5 atoms in the primitive cell, and didn't keep that symmetry.", "The magnetic order is undecided, since the lowest states are too close to rank with confidence."]}, "run_times": {"this_property": ["The learned potential PET-OMat, relaxation, and quasi-harmonic phonons in supercells (5-atom unit cell): 57 s on 4 vCPUs (AMD EPYC).", "r²SCAN single point, 4 runs (10 atoms, 648 k-points, spin-polarised): 74 to 87 s each on 4 vCPUs (Intel Xeon), summing to 5.3 min.", "r²SCAN single point, 180 runs (spin-polarised): from 7 s (10 atoms, 648 k-points) to 3.9 min (30 atoms, 80 k-points) on 16 vCPUs, summing to 4.7 h.", "Together these used 76 vCPU-hours."]}}